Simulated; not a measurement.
{"formula": "LiCu2O2", "space_group": "Pnma", "property": "relaxed structure and formation energy", "method": {"name": "r²SCAN", "program": "dft", "known_error": "On oxides and halides in our tests, it missed measured formation enthalpies by 0.07 eV per atom and volumes by 1% on average. Its competing phases and elements may have used any of our builds. Put on one zero, their energies agreed within 0.13 meV per atom in nine of ten, but about one magnetic run in fifty ended in another state."}, "notes": ["A learned potential took the relaxation's first steps, and DFT finished it. No distortion of lower symmetry was looked for, except any that an order of spins or orbitals brings, so the crystal may be unstable against one.", "The hull is built from a list of measured and predicted phases of these elements, in the same method. Most of those were relaxed by a learned potential and then loosely by DFT, which in a few left the potential's cell as it was.", "In our tests the cohesive energies of 22 transition metals missed by 0.4 eV per atom on average, and a compound carries its elements' errors in proportion.", "A label such as Cu1 counts that element's sites, in the structure's order.", "The formation energy is relative to bcc Li, fcc Cu and O₂ molecules.", "r²SCAN binds monovalent Cu in oxides too weakly against divalent Cu and the metal, by about 0.1 eV for each Cu atom in our test against measurement. So it makes Cu₂O unstable against CuO and Cu, though the real one is stable.", "Its gap is called direct or indirect in the zone of the magnetic cell, which is twice as large as the crystal's primitive cell and folds its bands.", "r²SCAN can choose the wrong magnetic order, or give one to a crystal that really has none."], "caution": "Some of these results are doubtful; see the notes after them.", "structure": {"cell": {"a": 5.672, "b": 2.845, "c": 12.394}, "sites": [["Li", "4c", 0.1303, 0.25, 0.0721], ["Cu", "4c", 0.123, 0.25, 0.4018], ["Cu", "4c", 0.1226, 0.25, 0.7564], ["O", "4c", 0.1153, 0.25, 0.6074], ["O", "4c", 0.1354, 0.25, 0.9066]], "relaxed_in": "r²SCAN", "before_relaxation": {"source": "a calculated one from the Materials Project", "space_group": "Pnma", "cell": {"a": 5.665, "b": 2.848, "c": 12.357}, "sites": [["Li", "4c", 0.1292, 0.25, 0.0719], ["Cu", "4c", 0.1213, 0.25, 0.4026], ["Cu", "4c", 0.1213, 0.25, 0.7567], ["O", "4c", 0.1172, 0.25, 0.607], ["O", "4c", 0.1362, 0.25, 0.9075]]}}, "values": {"formation_energy_eV_per_atom": -1.105, "energy_above_hull_meV_per_atom": 0, "cohesive_energy_eV_per_atom": 4.11, "band_gap_eV": 0.74, "gap_is_direct": false, "least_direct_gap_eV": 1.02, "density_g_per_cm3": 5.51, "volume_Å3_per_atom": 10.0, "magnetic_order": "antiferromagnetic", "kind_of_order_is_decided_in_this_method": true, "net_moment_μB_per_formula_unit": 0.0, "dimensions_of_bonding": 3, "is_polar": false, "nearest_neighbours_Å": {"Cu–O": 1.85, "Li–O": 2.05}, "neighbours": {"Li": "5 O (1 at 2.05, 2 at 2.07 and 2 at 2.09 Å) [LiO₅ square pyramid]", "Cu1": "5 O (2 at 1.97, 2 at 1.98 and 1 at 2.55 Å) and 6 Cu (2 at 2.71, 2 at 2.79 and 2 at 2.84 Å)", "Cu2": "2 O at 1.85 and 1.86 Å (179° apart) and 8 Cu (2 at 2.71, 2 at 2.79 and 4 at 2.84 Å)", "O1": "4 Cu (1 at 1.85, 2 at 1.97 and 1 at 2.55 Å) and 2 Li at 2.07 Å", "O2": "3 Cu (1 at 1.86 and 2 at 1.98 Å) and 3 Li (1 at 2.05 and 2 at 2.09 Å)"}, "shortest_distances_of_other_pairs_Å": {"Li–Li": 2.72, "Li–Cu": 2.81}, "lowest_mixture_of_other_formulas": [{"formula": "LiCuO", "space_group": "I4/mmm", "share_of_atoms": 0.6, "formation_energy_eV_per_atom": -1.303, "structure_is_from": "the Materials Project"}, {"formula": "CuO", "space_group": "C2/c", "share_of_atoms": 0.4, "formation_energy_eV_per_atom": -0.771, "structure_is_from": "the Materials Project"}], "energy_above_that_mixture_meV_per_atom": -15}, "measured": ["The measured enthalpy of formation is −1.152 eV per atom, at room temperature, by solution calorimetry, taken here to be of the form with space group Pnma (quoted by Lepple, thesis, 2015).", "The measured magnetic order is antiferromagnetic, in an incommensurate helix, at 12 K, by neutron diffraction and NMR, on a single crystal (Kobayashi et al., arXiv:0904.4016, 2009).", "The measured ordered moment of its Cu atoms is 0.85 ± 0.15 μB, the largest in an elliptical helix, the least 0.45 μB, at 12 K, by NMR and neutron diffraction, on a single crystal (Kobayashi et al., arXiv:0904.4016, 2009).", "The measured Néel temperature is about 24.5 K, the upper of two transitions, by neutron diffraction, on a single crystal (Kobayashi et al., arXiv:0904.4016, 2009).", "The measured spontaneous polarisation is about 0.0004 μC/cm², along c, in the helicoidal magnetic state, below 23 K, by electrical polarisation measurements, on a single crystal (Rusydi et al., arXiv:0808.0281, 2008). In this crystal's measurements the axes have been renamed where needed, so that they should be the calculated cell's. The papers may name them otherwise.", "A measured enthalpy of formation is usually for about 298 K, and from the elements in their standard states. It includes zero-point motion and the heat that the compound and its elements take up from 0 K, which a calculated formation energy leaves out.", "A real order can be non-collinear, or repeat over a longer distance than any of the few arrangements that are calculated.", "An ordered moment that is measured by neutrons includes the orbital part, and in an antiferromagnet is lowered by zero-point fluctuations of the spins, while a calculated one is the spin within a sphere.", "Measured: formation enthalpy -555.8 kJ/mol (powder, 298 K, HCl solution calorimetry at room temperature).", "Measured: formation enthalpy -555.8 kJ/mol, or -1.152 eV/atom (powder, 298 K, HCl solution calorimetry at room temperature)."], "notes_on_the_results": {"notes": ["Through its 5 O, Li shares edges with 4 Li and 4 Cu, and corners with 9 Cu. Through its 5 O, Cu1 shares edges with 4 Li and 4 Cu, and corners with 4 Li and 5 Cu (Cu–O–Cu 90 to 178°). Through its 2 O, Cu2 shares corners with 5 Li and 5 Cu (Cu–O–Cu 90 to 178°).", "Another structure of this formula, one from the Materials Project in space group P4_2/nmc, lies 1 meV per atom above the crystal, which counts as a tie, and has nearly the same volume.", "The relaxed crystal is itself among the listed phases, one from the Materials Project, and the Materials Project or the COD lists a sample in its space group.", "Without a U, the gap in r²SCAN of a compound with moments on an open d shell can be several times too narrow."]}, "run_times": {"relaxation_and_ground_state": ["r²SCAN single point, 7 runs (20 atoms): from 12 s (100 k-points, light settings) to 36 s (100 k-points, spin-polarised, light settings) on 4 vCPUs (AMD EPYC), summing to 2.9 min.", "r²SCAN single point, 11 runs (spin-polarised): from 10 s (20 atoms, 100 k-points, light settings) to 33 s (40 atoms, 112 k-points) on 16 vCPUs (AMD EPYC), summing to 3.7 min.", "r²SCAN relaxation (20 atoms, 100 k-points, spin-polarised, 6 steps): 16 s on 16 vCPUs (AMD EPYC).", "r²SCAN single point with band energies, 3 runs (40 atoms, 112 k-points, spin-polarised): from 38 s (bands at 15 k-points) to 97 s (bands at 126 k-points) on 16 vCPUs (AMD EPYC), summing to 3.1 min.", "Together these used 2.1 vCPU-hours."]}}